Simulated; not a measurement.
{"reaction": "SbH2(nPr) → SbH2 + nPr", "what": "Loss of nPr from dihydrido(propyl)antimony as a radical, in the gas", "ligands": {"nPr": "propyl"}, "about": "Each species is calculated as one uncharged molecule in vacuum, in its lowest form found, whatever its form in a real solid, liquid or vapour. Molecules are chosen to fill series, and some have never been made.", "series": ["Loss of nPr from MH2(nPr) as a radical, in the gas", "Loss of X from SbH2X as a radical, in the gas", "Loss of nPr from Sb(nPr)Z2 as a radical, in the gas"], "method": {"program": "The DFT code, in Gaussian basis sets, with all electrons and scalar relativity (X2C).", "structures": "Shapes, conformers and spins were searched with the learned potential OrbMol-v2. The lowest few of each spin were then relaxed in PBE0-D3(BJ), which also gave the harmonic vibrations. That used x2c-TZVPPall on C and H, and the energies' basis on other atoms.", "energies": "Single points on those structures, each with a search for lower electronic states, in x2c-TZVPPall (quadruple zeta from K on) with added diffuse functions, and with no counterpoise correction. Open shells are unrestricted, and so is a singlet where that lowers it. Each species has the spin that is lowest in ωB97M-V, which is the main method. ωB97M(2) is a double hybrid.", "CCSD(T)": "On restricted Hartree–Fock orbitals, in x2c-TZVPPall, plus MP2's change on going to x2c-QZVPPall with added diffuse functions. Hf to Hg instead have cc-pwCVTZ-PP and cc-pwCVQZ-PP, with core potentials. The valence is correlated, with any shells just under it, and the rest is frozen. It isn't extrapolated to a complete basis.", "thermal_terms": "An ideal gas at 1 bar, of rigid rotors with PBE0-D3(BJ)'s unscaled harmonic vibrations. The entropy of modes under about 100 cm⁻¹ is damped by Grimme's formula. Only one conformer counts, so entropies and free energies of floppy molecules are rough. All the methods share these terms, and the spin–orbit shift.", "charges_and_bond_orders": "Intrinsic charges and spin populations come from the DFT code's own form of intrinsic atomic orbitals, and bond orders are Wiberg–Mayer indices in similar orbitals.", "spin_orbit_coupling": "Its shift is that of self-consistent two-component PBE0, in a triple-zeta basis with spin–orbit core potentials on heavy atoms. A light degenerate radical has its first-order lowering instead, and a free F, Cl or Br atom has its hydride's shift plus that lowering (an atom's from the DFT code's built-in PBE atom)."}, "check_against_measurements": "On 36 measured main-group bond enthalpies (nearly all to H, halogens or alkyls, and none of them to Ga or In), ωB97M-V is off by a mean of 10 kJ/mol (3.1%), and passes the marks that were set beforehand. Its changes between like molecules are 18% off, and 40 of the 40 clear ones have the right sign. The other methods' mean errors are PBE0-D3(BJ) 4.7% on 39, r²SCAN-D4 5.4% on 39, ωB97M(2) 3.3%, CCSD(T) 3.3% on 38. Cases that the two ωB97M functionals were probably fitted to don't count for those.", "check_of_the_search": "Of 139 random reactions that were searched again, with 2.5 times the effort and other random starts, 0 of 263 species and 2 of 32 saddles came out over 4 kJ/mol lower. The largest fall in a barrier was 41 kJ/mol (13%). The reaction enthalpies moved by a mean of 0.1 kJ/mol (0.04%). That leaves out 1 whose repeat hadn't ended.", "products_less_reactants": {"enthalpy_at_298_K_kJ_per_mol": {"ωB97M-V": 225.7, "PBE0-D3(BJ)": 222.0, "r²SCAN-D4": 205.0, "ωB97M(2)": 234.9, "CCSD(T)": 230.2}, "agreement": "The 5 values agree on its sign. They span 30 kJ/mol, or 13% of ωB97M-V's.", "its_parts_kJ_per_mol": {"ωB97M-V electronic energy": 242.2, "spin–orbit shift": -0.8, "PBE0-D3(BJ) zero-point energy": -21.1, "heating to 298 K": 5.3}, "PBE0-D3(BJ)_entropy_at_298_K_J_per_mol_K": 177, "ωB97M-V_Gibbs_energy_at_1_bar_kJ_per_mol": {"298 K": 173, "500 K": 137, "700 K": 101}, "D3(BJ)_dispersion's_part_of_PBE0's_value_kJ_per_mol": 9.7}, "the_broken_bond_in_PBE0-D3(BJ)": {"ligand": "nPr", "distances_Å": {"Sb–C": 2.167}, "bond_order": 0.96, "relaxed_force_constant_N_per_m": 197, "ligand's_intrinsic_charge_e": -0.19, "ligand's_Bader_charge_e": -0.3, "electronic_energy_to_part_the_unrelaxed_fragments_kJ_per_mol": 269, "their_relaxation_afterwards_kJ_per_mol": {"the rest": 0, "the ligand": -31}}, "ceilings_on_the_rate": {"method": "A rough ceiling, as no path was searched: the equilibrium constant, times the rate at which the two products would rejoin if every collision of hard spheres 5 Å across did so, and at most kT/h. A barrier to rejoining, a change of spin or the need to line up makes the real rate lower, perhaps by powers of ten. It's the forward rate alone, in the high-pressure limit, so a small molecule at a reactor's pressure can be far slower, and a surface far faster. The rates aren't checked against measurements, and an error of 10 kJ/mol changes one 8-fold at 300 °C. The methods share their entropies, whose error can be tenfold too, and isn't in the spread.", "200 °C": {"log10_of_the_rate_per_s": {"ωB97M-V": -5.8, "PBE0-D3(BJ)": -5.4, "r²SCAN-D4": -3.5, "ωB97M(2)": -6.8, "CCSD(T)": -6.3}, "spread_across_methods_in_powers_of_ten": 3.3, "in_ωB97M-V": {"set_by": "the products' parting", "ΔH_kJ_per_mol": 226, "log10_of_the_prefactor_of_exp(−ΔH/RT)_per_s": 19.1}}, "300 °C": {"log10_of_the_rate_per_s": {"ωB97M-V": -1.5, "PBE0-D3(BJ)": -1.1, "r²SCAN-D4": 0.4, "ωB97M(2)": -2.3, "CCSD(T)": -1.9}, "spread_across_methods_in_powers_of_ten": 2.7, "in_ωB97M-V": {"set_by": "the products' parting", "ΔH_kJ_per_mol": 225, "log10_of_the_prefactor_of_exp(−ΔH/RT)_per_s": 19.1}}, "400 °C": {"log10_of_the_rate_per_s": {"ωB97M-V": 1.5, "PBE0-D3(BJ)": 1.8, "r²SCAN-D4": 3.1, "ωB97M(2)": 0.8, "CCSD(T)": 1.2}, "spread_across_methods_in_powers_of_ten": 2.3, "in_ωB97M-V": {"set_by": "the products' parting", "ΔH_kJ_per_mol": 225, "log10_of_the_prefactor_of_exp(−ΔH/RT)_per_s": 19.0}}}, "species": [{"species": "SbH2(nPr)", "name": "dihydrido(propyl)antimony", "formula": "C3H9Sb", "spin": "singlet", "starts_relaxed": {"by the learned potential": 32, "by DFT, until clearly higher": 3}, "in_PBE0-D3(BJ)": {"bonds_to_the_centre": [{"ligand": "H", "count": 2, "distances_Å": {"Sb–H": 1.713}, "bond_order": 0.97, "relaxed_force_constant_N_per_m": 222, "ligand's_intrinsic_charge_e": -0.11}, {"ligand": "nPr", "count": 1, "distances_Å": {"Sb–C": 2.167}, "bond_order": 0.96, "relaxed_force_constant_N_per_m": 197, "ligand's_intrinsic_charge_e": -0.19}], "angles_degrees": {"C–Sb–H": [94], "H–Sb–H": [91]}, "centre's_charge_e": {"intrinsic": 0.4, "Bader": 0.98}, "dipole_moment_D": 0.92, "highest_filled_level_eV": -6.88, "orbital_gap_eV": 6.39, "zero_point_energy_kJ_per_mol": 281.2, "entropy_at_298_K_J_per_mol_K": 345, "strongest_harmonic_infrared_bands_[cm⁻¹,km/mol]": [[830, 31], [1943, 331], [3040, 33], [3055, 29], [3117, 79]], "atoms_Å": "Sb 0.000 0.000 0.000; H 0.503 0.127 -1.633; H 1.124 1.202 0.477; C 3.661 -2.650 0.268; C 2.771 -1.463 -0.072; C 1.351 -1.637 0.436; H 4.677 -2.506 -0.106; H 3.721 -2.798 1.349; H 3.271 -3.571 -0.170; H 3.200 -0.549 0.349; H 2.755 -1.314 -1.156; H 1.335 -1.762 1.522; H 0.889 -2.532 0.011"}}, {"species": "SbH2", "name": "antimony dihydride", "formula": "H2Sb", "spin": "doublet", "⟨S²⟩_in_ωB97M-V": 0.754, "starts_relaxed": {"by the learned potential": 8, "by DFT, until clearly higher": 3}, "in_PBE0-D3(BJ)": {"bonds_to_the_centre": [{"ligand": "H", "count": 2, "distances_Å": {"Sb–H": 1.712}, "bond_order": 0.99, "relaxed_force_constant_N_per_m": 225, "ligand's_intrinsic_charge_e": -0.09}], "angles_degrees": {"H–Sb–H": [90]}, "centre's_charge_e": {"intrinsic": 0.17, "Bader": 0.66}, "centre's_intrinsic_spin_population": 1.05, "dipole_moment_D": 0.24, "highest_filled_level_eV": -6.38, "orbital_gap_eV": 3.27, "zero_point_energy_kJ_per_mol": 28.4, "entropy_at_298_K_J_per_mol_K": 235, "strongest_harmonic_infrared_bands_[cm⁻¹,km/mol]": [[839, 34], [1955, 329]], "atoms_Å": "Sb 0.000 0.000 0.000; H -0.379 -0.362 1.630; H 1.387 -0.999 0.090"}}, {"species": "nPr", "name": "propyl radical", "formula": "C3H7", "smiles": "[CH2]CC", "spin": "doublet", "⟨S²⟩_in_ωB97M-V": 0.753}], "run_times": ["search over shapes, conformers and spins, with the learned potential OrbMol-v2, 3 runs (3 to 13 atoms): 14 to 66 s each on 4 vCPUs (AMD EPYC).", "PBE0-D3(BJ) relaxations and vibrations, in the DFT code, 3 runs (3 to 13 atoms): 15 to 200 s each on 4 vCPUs (AMD EPYC).", "single points in four functionals, with PBE0's charges and bond orders, in the DFT code, 3 runs (3 to 13 atoms): 16 to 107 s each on 4 vCPUs (AMD EPYC).", "PBE0 single points without and with spin–orbit coupling, in the DFT code, 3 runs (3 to 13 atoms): 6 to 13 s each on 4 vCPUs (AMD EPYC).", "CCSD(T) in a triple-zeta basis, and MP2 in a quadruple-zeta one, in the DFT code (13 atoms): 41 s on 16 vCPUs (AMD EPYC).", "CCSD(T) in a triple-zeta basis, and MP2 in a quadruple-zeta one, in the DFT code (3 atoms): 6 s on 4 vCPUs (AMD EPYC).", "CCSD(T) in a triple-zeta basis, and MP2 in a quadruple-zeta one, in the DFT code (10 atoms): 22 s on 8 vCPUs (AMD EPYC).", "PBE0-D3(BJ) single points of the two unrelaxed fragments, in the DFT code (3 atoms): 9 s on 4 vCPUs (AMD EPYC)."]}